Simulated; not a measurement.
{"formula": "GaCrF3", "space_group": "P-1", "property": "effective masses", "method": {"name": "r²SCAN+U+rVV10 without spin–orbit coupling or phonons, as the bare bands' conductivity masses, averaged over each edge's carriers at 300 K", "program": "The DFT code and BoltzTraP2 26.3.1", "known_error": "We have no test on magnets, whose masses depend strongly on the functional and the U."}, "notes": ["A carrier's mass is the harmonic mean over directions.", "The distance to the next band is the least at one k-point, among the states within 0.1 eV of the edge.", "The moments are held in their order, which a real crystal may have lost at 300 K. Another order, even of nearly the same energy, can halve or double a heavy mass.", "These masses can depend strongly on the U, and with the same U two codes differed by a quarter in one of our tests. Real carriers in such a crystal may hop as small polarons, which are left out.", "Coordinates of k are in the reciprocal axes of the conventional cell.", "The remaining notes are on the crystal's structure and ground state.", "In our tests on five chlorides and bromides, the gap in r²SCAN with a U was up to 1.5 eV too narrow. We have tested no fluoride, whose gap may be several eV too narrow.", "r²SCAN+U+rVV10 can choose the wrong magnetic order, or give one to a crystal that really has none."], "caution": "The crystal's structure or ground state is in some doubt; see the notes after the results.", "values": {"electron_mass_mₑ": 0.58, "electron_masses_by_direction_mₑ": {"at 3° from [110]": 0.2, "at 5° from [011]": 6.0, "at 20° from [1−11]": 13}, "electron_mass_within_layers_mₑ": 0.4, "electron_density_of_states_mass_mₑ": 2.5, "effective_density_of_conduction_states_at_300_K_per_cm3": 9.7e+19, "conduction_bottom_at": "zone-boundary point k = (0.5, −0.5, 0)", "distance_to_the_next_conduction_band_of_its_spin_eV": 0.47, "hole_mass_mₑ": 0.56, "hole_masses_by_direction_mₑ": {"at 4° from [110]": 0.21, "at 6° from [1−1−1]": 2.9, "at 12° from [101]": 5.3}, "hole_mass_within_layers_mₑ": 0.39, "hole_density_of_states_mass_mₑ": 1.3, "effective_density_of_valence_states_at_300_K_per_cm3": 3.7e+19, "valence_top_at": "Γ", "distance_to_the_next_valence_band_of_its_spin_eV": 0.97}, "structure": {"cell": {"a": 4.451, "b": 5.165, "c": 7.376, "alpha": 97.05, "beta": 103.78, "gamma": 111.83}, "sites": [["Ga", "2i", 0.1889, 0.1917, 0.3938], ["Cr", "2i", 0.3332, 0.6957, 0.0425], ["F", "2i", 0.2995, 0.8808, 0.2783], ["F", "2i", 0.1637, 0.9183, 0.883], ["F", "2i", 0.543, 0.465, 0.1711]], "relaxed_in": "r²SCAN+U+rVV10 (U = 1 eV on Cr)", "starting_structure": "a calculated one from the Alexandria database"}, "ground_state": {"method": "r²SCAN+U+rVV10", "program": "dft", "energy_above_hull_meV_per_atom": 210, "magnetic_order": "antiferromagnetic"}, "notes_on_the_results": {"notes": ["The remaining notes are on the crystal's structure and ground state.", "The crystal's relaxation moved far from the starting structure."]}, "run_times": {"this_property": ["r²SCAN+U+rVV10 single point with band energies, 5 runs (10 atoms, 288 k-points, spin-polarised): from 38 s (bands at 272 k-points) to 46 s (bands at 288 k-points) on 16 vCPUs (AMD EPYC), summing to 3.5 min.", "BoltzTraP2, band interpolation and Boltzmann transport (10 atoms, 4 bands, 705 irreducible k-points): 13 s on 4 vCPUs (AMD EPYC).", "Together these used 57 vCPU-minutes."]}}